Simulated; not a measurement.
{"title": "Cl• breaking the last Si–O back bond of (*O)SiF₃, from the Si side, on α-cristobalite SiO₂(101) with 4.9 F per nm² (after 2 HF)", "sort": "a radical's attack on the last back bond", "process": "chemical etching, by neutral molecules or atoms in a vacuum, with no ions, light or solvent", "equation": "(*O)SiF₃ + Cl(g) → *O• + SiClF₃(g)", "notation": "A star marks an atom that is bound to the rest of the solid, a dot a dangling bond, and (g) one molecule or atom in the gas.", "surface": "α-cristobalite SiO₂(101) with 4.9 F per nm². The surface had already been through (*O)₃SiF + HF(g) → (*O)₂SiF₂ + *OH. Then came (*O)₂SiF₂ + HF(g) → (*O)SiF₃ + *OH. Each earlier step gave the lowest such product that a search found, whatever its barrier.", "molecules": ["Cl, chlorine atom"], "series": [{"series": "A radical breaks one of a surface atom's bonds (the surface: α-cristobalite SiO₂(101) with 4.9 F per nm²; the site: 1; the bond: to *O (a back bond); the atom's end groups: F₃; the atom's bonds to the solid: 1; the atom that the radical attacks: the reacting one; the earlier steps: 2 × HF)", "what_changes": "the etchant", "here": "Cl"}, {"series": "A radical breaks one of a surface atom's bonds (the etchant: Cl; the atom's end groups: F₃; the atom's bonds to the solid: 1; the atom that the radical attacks: the reacting one; the earlier steps: 2 × HF; the kind of bond: one to the solid)", "what_changes": "the surface and its site", "here": "α-cristobalite SiO₂(101) with 4.9 F per nm²; site 1; (*O)SiF₃; bond to *O (a back bond)"}, {"series": "A radical breaks one of a surface atom's bonds (the etchant: Cl; the surface: α-cristobalite SiO₂(101) with 4.9 F per nm²; the site: 1; the atom's end groups at first: F; the atom that the radical attacks: the reacting one; the kind of bond: one to the solid; the earlier steps' gas: HF)", "what_changes": "the number of earlier steps on that atom", "here": "2, (*O)SiF₃, bond to *O (a back bond)"}], "method": {"slab": "The slab was cut from the bulk crystal, with two sheets of tetrahedra. Its lowest layers are held at the bulk's places, and their cut bonds are capped with H. Its top was annealed with the learned potential PET-MAD-S 1.6, and r²SCAN+rVV10 then chose among several forms. For this record DFT relaxed all but the 40 held atoms of the slab's 108 (Si₃₂H₁₀O₅₆F₁₀), in a periodic cell of 12.86 by 12.86 Å at 99° (1.63 nm²) that is 25 Å high.", "dft": "Plane-wave PAW DFT, with a cutoff of 570 eV (around which the plane waves fade out), the Γ point alone, Gaussian smearing of 0.01 eV and a dipole correction. Each gas is one molecule in a box, at the same cutoff. Structures were converged on r²SCAN+rVV10's own forces, to 0.03 eV/Å unless a doubt says otherwise, by our optimiser, in which a learned potential only chooses the next point. Each energy is then a single point with a search for lower electronic states, magnetic ones included. The values in HSE06-D3(BJ), rev-vdW-DF2 and RPBE are such single points on r²SCAN+rVV10's structures, and not those methods' own minima or saddles. RPBE has no dispersion term, so can put a state that dispersion binds, as it does a large adsorbed molecule, far too high.", "search": "Paths were searched with the potential PET-MAD (PET-MAD-S 1.6, learned from r²SCAN without spin), with D3(BJ) added. From 1 choice of reacting atoms it relaxed 80 poses with the bonds half made, tried to climb from 7 of them to saddles, and drove the bonds from 10 other starts, and found 10 paths, repeats included. One of the lowest paths was then tried in DFT. Each saddle has a negative curvature in DFT, and was followed down on both sides. A lower path, or another reaction altogether, may exist. Any barrier between the gas and the path's start wasn't searched for in DFT. Beside those counts, a second search from 24 new starts, with another learned potential, offered DFT one further path. The path that is given came from it. Paths that begin after some other reaction were refused. The lowest product was also sought by a second search, from new starts. In a further try DFT led the etchant to the bond along 5 open lines, which PET-MAD had helped to choose. On a line, one of the etchant's atoms was held near points 0.2 Å apart while the rest relaxed roughly, and was then let go. Saddles were sought freely from the humps of any line that ended as asked. Of 5 starts, none gave the step's new bonds with no other change, and none took the etchant to another atom or bond. The adsorbed complex was relaxed from a minimum that this try or an earlier search had met.", "clusters": "A value “on a cluster” is the slab's in HSE06-D3(BJ), plus the named method's less HSE06-D3(BJ)'s on H3ClF3OSi2, which is cut from each structure around the reacting atoms, with H on its 3 cut bonds. A gas is its own cluster. Those runs are the DFT code's, all-electron and scalar-relativistic, with the functionals in x2c-TZVPPall with added diffuse functions, and with no counterpoise correction. CCSD(T) is on restricted Hartree–Fock orbitals, with a frozen core and frozen natural orbitals, in x2c-TZVPPall, and MP2 adds the step to x2c-QZVPPall with diffuse functions, without extrapolating. Whatever the cluster leaves out, such as most of a molecule's binding by dispersion, stays the hybrid's. As a test of the cut, the change from r²SCAN+rVV10 to HSE06-D3(BJ) in the barrier differs by 0.02 eV between cluster and slab, or 1% of that value.", "zero_point_terms": "They are harmonic, from the vibrations of 7 atoms at and around the reacting bonds, with all the others held.", "warnings": "The optimiser's points go through the program's interface for dynamics, which can warn of a trajectory's energy whenever the search jumps to an unrelated structure. A real change of electronic state at a given structure shows against its single point, and is then listed as a doubt."}, "known_errors": ["For five abstractions of H from silanes and germane by H or Br atoms in the gas, whose measured activation energies are 0.03 to 0.22 eV, r²SCAN+rVV10 and HSE06-D3(BJ) gave no barrier, and CCSD(T) on r²SCAN+rVV10's paths was 67% too low, so all missed our mark. The highest step of one atom's removal didn't predict the measured activation energies of eight whole etches of Si and SiO₂, and missed our mark. Three of those, all by halogens or their atoms, had a stage for which no path to a stable product was found, and the other five were off by 0.8 eV on average (about 80%).", "In a random 44 steps with a whole barrier, a harder search from another seed moved that by a mean 0.04 eV (3%), and lowered no highest saddle by over 0.05 eV, but in two it found only a barrier 0.3 or 0.5 eV (5 or 48%) higher. Of eight with a partial or stray path, it lowered one by 1.05 eV (75% of those barriers' mean). Of 11 with no barrier, it gave a saddle in one. ", "Energies are electronic ones, extrapolated to no smearing, with no zero-point, thermal or entropy terms and no spin–orbit coupling. They hold for this slab and coverage, and the slab's size wasn't varied for this case.", "A surface that earlier steps prepared may not be in its lowest form. ", "A radical's barrier depends on the side from which it comes, and even a harder search can miss the best side. "], "doubts": ["Semilocal DFT spreads an unpaired electron too widely, which usually lowers a radical's barriers, and can remove them.", "Spin–orbit coupling is left out. It lowers a free halogen atom more than a bound one, so energies from the gas are too low, slightly for Cl and most for I."], "reacting_bonds": {"mechanism_searched": "The radical binds to the reacting Si atom, and the bond parts. An attack on the bond's other atom is another step.", "site_and_mechanism": "directly", "bonds_to_form": ["Si81–Cl109"], "bonds_to_break": ["Si81–O85"]}, "outcome": "One saddle was found on the path. The step's largest rise is from the adsorbed complex to the products apart.", "values": [{"quantity": "barrier", "definition": "The energy of the saddle less that of the adsorbed complex. The path itself starts 0.26 eV above the latter, and no barrier between those two was calculated.", "eV": {"r²SCAN+rVV10": 1.47, "CCSD(T) on a cluster": 2.05, "HSE06-D3(BJ)": 1.66, "rev-vdW-DF2": 1.25, "RPBE": 0.87, "ωB97M-V on a cluster": 1.77}, "agreement": "The slab's 3 methods with dispersion span 0.41 eV, or 28% of r²SCAN+rVV10's value.", "zero_point_term_to_add_eV": {"r²SCAN+rVV10": -0.06}}, {"quantity": "saddle's energy from the gas", "definition": "The energy of the saddle less that of the reactants apart. It's negative where the saddle lies below the gas's level.", "eV": {"r²SCAN+rVV10": 1.12, "CCSD(T) on a cluster": 1.89, "HSE06-D3(BJ)": 1.49, "rev-vdW-DF2": 0.93, "RPBE": 1.13, "ωB97M-V on a cluster": 1.59}, "agreement": "The slab's 3 methods with dispersion agree on the sign, and span 0.56 eV, or 50% of r²SCAN+rVV10's value. RPBE, without dispersion, has the same sign as r²SCAN+rVV10.", "zero_point_term_to_add_eV": {"r²SCAN+rVV10": -0.03}}, {"quantity": "reverse barrier", "definition": "The energy of the saddle less that of the path's end.", "eV": {"r²SCAN+rVV10": 0.31, "CCSD(T) on a cluster": 0.63, "HSE06-D3(BJ)": 0.51, "rev-vdW-DF2": 0.17, "RPBE": 0.43, "ωB97M-V on a cluster": 0.54}, "agreement": "The slab's 3 methods with dispersion span 0.34 eV, or 110% of r²SCAN+rVV10's value.", "zero_point_term_to_add_eV": {"r²SCAN+rVV10": -0.02}}, {"quantity": "largest rise", "definition": "Each method's own largest rise from one state to a later one, between the reactants and the products, among the states that it calculated. In r²SCAN+rVV10 it's from the adsorbed complex to the products apart.", "eV": {"r²SCAN+rVV10": 1.6, "CCSD(T) on a cluster": 2.05, "HSE06-D3(BJ)": 1.66, "rev-vdW-DF2": 1.41, "RPBE": 1.13, "ωB97M-V on a cluster": 1.77}, "agreement": "The slab's 3 methods with dispersion span 0.25 eV, or 16% of r²SCAN+rVV10's value.", "zero_point_term_to_add_eV": {"r²SCAN+rVV10": -0.06}}, {"quantity": "adsorption energy", "definition": "The energy of the adsorbed complex less that of the reactants apart. It's negative where the gas binds, before it reacts. Only places near the reacting sites were searched.", "eV": {"r²SCAN+rVV10": -0.35, "CCSD(T) on a cluster": -0.16, "HSE06-D3(BJ)": -0.17, "rev-vdW-DF2": -0.33, "RPBE": 0.25, "ωB97M-V on a cluster": -0.18}, "agreement": "The slab's 3 methods with dispersion agree on the sign, and span 0.18 eV, or 51% of r²SCAN+rVV10's value. RPBE, without dispersion, has the opposite sign to r²SCAN+rVV10.", "zero_point_term_to_add_eV": {"r²SCAN+rVV10": 0.02}}, {"quantity": "reaction energy", "definition": "The energy of the products apart less that of the reactants apart. It's negative where the step releases energy. The surface after was relaxed from this path's end, and may not be in its lowest form.", "eV": {"r²SCAN+rVV10": 1.24, "CCSD(T) on a cluster": 1.64, "HSE06-D3(BJ)": 1.35, "rev-vdW-DF2": 1.09, "RPBE": 0.56, "ωB97M-V on a cluster": 1.44}, "agreement": "The slab's 3 methods with dispersion agree on the sign, and span 0.26 eV, or 21% of r²SCAN+rVV10's value. RPBE, without dispersion, has the same sign as r²SCAN+rVV10.", "zero_point_term_to_add_eV": {"r²SCAN+rVV10": -0.04}}, {"quantity": "reaction energy before anything leaves", "definition": "The energy of the path's end less that of the reactants apart.", "eV": {"r²SCAN+rVV10": 0.81, "CCSD(T) on a cluster": 1.27, "HSE06-D3(BJ)": 0.97, "rev-vdW-DF2": 0.76, "RPBE": 0.7, "ωB97M-V on a cluster": 1.05}, "agreement": "The slab's 3 methods with dispersion agree on the sign, and span 0.21 eV, or 26% of r²SCAN+rVV10's value. RPBE, without dispersion, has the same sign as r²SCAN+rVV10.", "zero_point_term_to_add_eV": {"r²SCAN+rVV10": -0.02}}, {"quantity": "desorption energy of what leaves", "definition": "The energy of the products apart less that of the path's end. It includes the surface's relaxation afterwards, and no barrier to it was searched for.", "eV": {"r²SCAN+rVV10": 0.43, "CCSD(T) on a cluster": 0.37, "HSE06-D3(BJ)": 0.38, "rev-vdW-DF2": 0.33, "RPBE": -0.13, "ωB97M-V on a cluster": 0.39}, "agreement": "The slab's 3 methods with dispersion agree on the sign, and span 0.10 eV, or 23% of r²SCAN+rVV10's value. RPBE, without dispersion, has the opposite sign to r²SCAN+rVV10.", "zero_point_term_to_add_eV": {"r²SCAN+rVV10": -0.02}}], "rate_constants": {"about": "log₁₀ of rates in s⁻¹ over one saddle at one site, by harmonic transition-state theory. Each takes its method's energies, and r²SCAN+rVV10's quantum vibrations of the atoms that the zero-point terms cover, with those under 50 cm⁻¹ raised to that. The spread is that of the methods with dispersion. It isn't the whole error, since tunnelling, other paths, anharmonic motion and the other atoms' entropy are left out. None is given where a barrier is too low for the theory, or from a molecule that the method binds by under 3kT. They haven't been checked against measurements, and aren't rates of growth or etching.", "tables": [{"of": "From the gas over the saddle. It's for a free site and an ideal gas at 1 Torr, and holds while adsorbed molecules mostly desorb again. None is given where they would mostly fill the site. The products lie above this saddle, so the whole step can be far slower.", "rates": [{"celsius": 25, "log10_per_second": {"r²SCAN+rVV10": -14.6, "CCSD(T) on a cluster": -27.6, "HSE06-D3(BJ)": -20.7, "rev-vdW-DF2": -11.3, "RPBE": -14.7, "ωB97M-V on a cluster": -22.5}, "spread_in_decades": 16.3}, {"celsius": 250, "log10_per_second": {"r²SCAN+rVV10": -6.6, "CCSD(T) on a cluster": -14.0, "HSE06-D3(BJ)": -10.1, "rev-vdW-DF2": -4.7, "RPBE": -6.6, "ωB97M-V on a cluster": -11.1}, "spread_in_decades": 9.3}, {"celsius": 600, "log10_per_second": {"r²SCAN+rVV10": -2.2, "CCSD(T) on a cluster": -6.7, "HSE06-D3(BJ)": -4.3, "rev-vdW-DF2": -1.1, "RPBE": -2.3, "ωB97M-V on a cluster": -4.9}, "spread_in_decades": 5.6}]}, {"of": "From the adsorbed complex over the saddle. The molecule can desorb instead, so this doesn't rank gases by how readily they react. The products lie above this saddle, so the whole step can be far slower.", "rates": [{"celsius": 25, "log10_per_second": {"r²SCAN+rVV10": -11.5, "CCSD(T) on a cluster": -21.3, "HSE06-D3(BJ)": -14.6, "rev-vdW-DF2": -7.8, "RPBE": null, "ωB97M-V on a cluster": -16.5}, "spread_in_decades": 13.5}, {"celsius": 250, "log10_per_second": {"r²SCAN+rVV10": -1.0, "CCSD(T) on a cluster": -6.6, "HSE06-D3(BJ)": -2.8, "rev-vdW-DF2": 1.1, "RPBE": null, "ωB97M-V on a cluster": -3.9}, "spread_in_decades": 7.7}, {"celsius": 600, "log10_per_second": {"r²SCAN+rVV10": 4.5, "CCSD(T) on a cluster": null, "HSE06-D3(BJ)": null, "rev-vdW-DF2": 5.8, "RPBE": null, "ωB97M-V on a cluster": null}}]}, {"of": "Backwards from the path's end over the saddle. The molecule can desorb instead, so this doesn't rank gases by how readily they react.", "rates": [{"celsius": 25, "log10_per_second": {"r²SCAN+rVV10": 7.2, "CCSD(T) on a cluster": 1.8, "HSE06-D3(BJ)": 3.6, "rev-vdW-DF2": 9.4, "RPBE": null, "ωB97M-V on a cluster": 3.3}, "spread_in_decades": 7.6}, {"celsius": 250, "log10_per_second": {"r²SCAN+rVV10": 9.3, "CCSD(T) on a cluster": 6.2, "HSE06-D3(BJ)": 7.3, "rev-vdW-DF2": 10.6, "RPBE": null, "ωB97M-V on a cluster": 7.1}, "spread_in_decades": 4.4}, {"celsius": 600, "log10_per_second": {"r²SCAN+rVV10": 10.5, "CCSD(T) on a cluster": 8.6, "HSE06-D3(BJ)": 9.2, "rev-vdW-DF2": 11.2, "RPBE": null, "ωB97M-V on a cluster": 9.1}, "spread_in_decades": 2.6}]}]}, "notes": ["A separate search over sites and conformers found no product of this equation alone that lies more than 0.05 eV below this path's."], "states": {"about": "All of these are r²SCAN+rVV10's, unless a key names another method. An atom's number is its place in the cell, and a bonded neighbour is any atom within about 1.3 times the sum of the covalent radii, which at a saddle can be a mere contact. Energies count from the surface before the step, with any arriving gas far away. An imaginary wavenumber is from DFT's curvature along a direction that the optimiser's model gave, so its size is a lower limit. Atoms' moments are Hirshfeld's. A slab's gap and edges are those of the whole thin slab at its k-points, surface states and underside included, so they aren't the material's own. Where a molecule has no bound empty level, its LUMO is a state of its box. The dipole is the whole cell's, and is positive where its positive end is on top.", "in_order": [{"state": "the surface before the step", "is": "a minimum", "lengths_Å": {"Si81–O85": 1.6}, "bonded_neighbours_Å": {"Si81": "F107 1.56, F101 1.57, F105 1.57, O85 1.60", "O85": "Si81 1.60, Si61 1.62"}, "bader_charges_e": {"Si81": 3.39, "O85": -1.67}, "gap_eV": {"r²SCAN+rVV10": 6.91, "HSE06-D3(BJ)": 8.1}, "band_edges_from_the_vacuum_eV": {"r²SCAN+rVV10": {"highest_filled": -9.17, "lowest_empty": -2.25}, "HSE06-D3(BJ)": {"highest_filled": -10.11, "lowest_empty": -2.0}}, "dipole_e_Å": -0.96, "angles_deg": {"Si81–O85–Si61": 142}}, {"state": "the arriving gas", "is": "an atom of Cl", "bonded_neighbours_Å": {"Cl109": "none"}, "bader_charges_e": {"Cl109": 0.0}, "moments_muB": {"molecule": 1.0, "Cl109": 1.0}}, {"state": "the adsorbed complex", "is": "a minimum off the path, the lowest that was found with the gas whole, which may lie at another site", "energy_eV": -0.35, "lengths_Å": {"Cl109–O78": 2.41, "Cl109–Si54": 3.26}, "bonded_neighbours_Å": {"Si54": "O58 1.61, O50 1.61, O42 1.61, O78 1.64", "O78": "H108 0.98, Si54 1.64", "Cl109": "none"}, "bader_charges_e": {"Si54": 3.36, "O78": -1.34, "Cl109": -0.15}, "moments_muB": {"cell": 1.0, "Cl109": 0.77, "O78": 0.21}, "gap_eV": {"r²SCAN+rVV10": 1.89, "HSE06-D3(BJ)": 3.13}, "dipole_e_Å": -1.09}, {"state": "the path's start", "is": "a minimum", "energy_eV": -0.1, "lengths_Å": {"Si81–Cl109": 3.52, "Si81–O85": 1.61}}, {"state": "the saddle", "is": "a saddle", "energy_eV": 1.12, "lengths_Å": {"Si81–Cl109": 2.07, "Si81–O85": 2.04}, "angles_deg": {"O85–Si81–Cl109": 171}, "imaginary_wavenumber_per_cm": 257, "bonded_neighbours_Å": {"Si81": "F101 1.58, F107 1.59, F105 1.59, O85 2.04, Cl109 2.07", "O85": "Si61 1.66, Si81 2.04", "Cl109": "Si81 2.07"}, "bader_charges_e": {"Si81": 3.33, "O85": -1.12, "Cl109": -0.68}, "moments_muB": {"cell": 1.0, "O85": 0.58, "O57": 0.11, "Cl109": 0.11}, "gap_eV": {"r²SCAN+rVV10": 0.42, "HSE06-D3(BJ)": 0.93}, "dipole_e_Å": -1.12}, {"state": "the path's end", "is": "a minimum", "energy_eV": 0.81, "lengths_Å": {"Si81–Cl109": 1.99, "Si81–O85": 3.05}, "bonded_neighbours_Å": {"Si81": "F107 1.56, F101 1.57, F105 1.58, Cl109 1.99", "O85": "Si61 1.65", "Cl109": "Si81 1.99"}, "bader_charges_e": {"Si81": 3.32, "O85": -0.94, "Cl109": -0.76}, "moments_muB": {"cell": 1.0, "O85": 0.78}, "gap_eV": {"r²SCAN+rVV10": 1.6, "HSE06-D3(BJ)": 3.08}, "dipole_e_Å": -0.82}, {"state": "the surface after the step", "is": "a minimum", "bonded_neighbours_Å": {"O85": "Si61 1.65"}, "bader_charges_e": {"O85": -0.92}, "moments_muB": {"cell": 1.0, "O85": 0.8}, "gap_eV": {"r²SCAN+rVV10": 1.69, "HSE06-D3(BJ)": 3.18}, "band_edges_from_the_vacuum_eV": {"r²SCAN+rVV10": {"highest_filled": -9.06, "lowest_empty": -7.37}, "HSE06-D3(BJ)": {"highest_filled": -9.99, "lowest_empty": -6.81}}, "dipole_e_Å": -0.99}, {"state": "the leaving gas", "is": "a molecule of SiClF₃", "lengths_Å": {"Si81–Cl109": 2.0}, "bonded_neighbours_Å": {"Si81": "F105 1.56, F107 1.56, F101 1.56, Cl109 2.00", "Cl109": "Si81 2.00"}, "bader_charges_e": {"Si81": 3.32, "Cl109": -0.77}, "homo_lumo_gap_eV": {"r²SCAN+rVV10": 8.66, "HSE06-D3(BJ)": 9.2}}]}, "structures": {"about": "Positions in Å of the reacting groups and the atoms that hold them, with the vacuum along +z. The minima and saddles are r²SCAN+rVV10's. The slab is periodic in its plane, so two bonded atoms may be printed a cell apart.", "the path's start": "Si61 7.55 13.98 11.77; Si81 6.77 12.53 14.33; O85 6.66 13.19 12.87; F101 8.20 11.94 14.55; F105 5.69 11.39 14.42; F107 6.47 13.60 15.43; Cl109 6.89 11.40 17.66", "the saddle": "Si61 7.51 13.94 11.77; Si81 6.77 12.59 14.78; O85 6.52 13.15 12.84; F101 8.21 12.11 14.36; F105 5.60 11.57 14.43; F107 6.50 14.16 14.86; Cl109 6.85 12.28 16.82", "the path's end": "Si61 7.47 13.92 11.79; Si81 7.10 11.69 15.43; O85 6.44 13.14 12.83; F101 8.41 11.68 14.57; F105 5.95 10.97 14.63; F107 6.67 13.17 15.69; Cl109 7.40 10.73 17.14"}, "run_times": ["search for the lowest product with the learned potential PET-MAD and D3(BJ), 3 runs (106 to 109 atoms): 204 to 467 s each on 16 vCPUs (AMD EPYC, Intel Xeon).", "r²SCAN+rVV10 relaxation, with the learned potential PET-MAD choosing the steps, 14 runs (104 to 109 atoms): 32 to 1,559 s each on 16 vCPUs (AMD EPYC, Intel Xeon).", "r²SCAN+rVV10 single point, with a search for lower electronic states, 17 runs (104 to 109 atoms): 35 to 705 s each on 16 vCPUs (AMD EPYC, AMD EPYC 9755, Intel Xeon).", "r²SCAN+rVV10 relaxation of a molecule in the DFT code, with the learned potential PET-MAD choosing the steps, 4 runs (1 to 5 atoms): 11 to 77 s each on 8 vCPUs (AMD EPYC, Intel Xeon).", "r²SCAN+rVV10 single point of a molecule in the DFT code, with a search for lower electronic states, 4 runs (1 to 5 atoms): 17 to 131 s each on 8 vCPUs (AMD EPYC, AMD EPYC 9755).", "relaxations with the learned potential PET-MAD and D3(BJ) (108 atoms): 297 s on 8 vCPUs (Intel Xeon).", "search for the step's paths with the learned potential PET-MAD and D3(BJ) (109 atoms): 1,161 s on 16 vCPUs (AMD EPYC).", "starts for a second search with the learned potential PET-MAD and D3(BJ) (109 atoms): 209 s on 8 vCPUs (Intel Xeon).", "searches for saddles and their ends with a learned potential, and not DFT (109 atoms): 50 s on one shared H100.", "single points on a second search's paths with the learned potential PET-MAD and D3(BJ) (109 atoms): 104 s on 4 vCPUs (AMD EPYC).", "r²SCAN+rVV10 search for saddles and their ends in the DFT code, with the learned potential PET-MAD choosing the steps (109 atoms): 1,636 s on 16 vCPUs (Intel Xeon).", "first guesses at the step's saddles with the learned potential PET-MAD and D3(BJ) (109 atoms): 493 s on 16 vCPUs (AMD EPYC).", "relaxations with a learned potential, and not DFT (104 atoms): 11 s on one shared H100.", "checks of the proposed structures with the learned potential PET-MAD and D3(BJ) (109 atoms): 43 s on 8 vCPUs (AMD EPYC).", "rev-vdW-DF2 single point of a molecule in the DFT code, with a search for lower electronic states, 2 runs (1 to 5 atoms): 21 to 84 s each on 8 vCPUs (AMD EPYC).", "RPBE single point of a molecule in the DFT code, with a search for lower electronic states, 2 runs (1 to 5 atoms): 11 to 26 s each on 8 vCPUs (AMD EPYC).", "HSE06-D3(BJ) single point of a molecule in the DFT code, with a search for lower electronic states, 2 runs (1 to 5 atoms): 22 to 34 s each on 8 vCPUs (AMD EPYC).", "rev-vdW-DF2 single point, with a search for lower electronic states (108 atoms): 46 s on 16 vCPUs (AMD EPYC).", "RPBE single point, with a search for lower electronic states (108 atoms): 21 s on 16 vCPUs (AMD EPYC).", "HSE06-D3(BJ) single point, with a search for lower electronic states (108 atoms): 14 s on one H200.", "rev-vdW-DF2 single points on 4 structures in the DFT code, with a search for lower electronic states, 2 runs (109 atoms): 366 to 373 s each on 16 vCPUs (AMD EPYC, Intel Xeon 6975P-C).", "RPBE single points on 4 structures in the DFT code, with a search for lower electronic states, 2 runs (109 atoms): 260 to 311 s each on 16 vCPUs (AMD EPYC, Intel Xeon 6975P-C).", "HSE06-D3(BJ) single points on 4 structures in the DFT code, with a search for lower electronic states, 2 runs (109 atoms): 62 to 78 s each on one H100.", "r²SCAN+rVV10 force constants by finite differences in the DFT code, 6 runs (104 to 109 atoms): 274 to 1,946 s each on 16 vCPUs (AMD EPYC, Intel Xeon, Intel Xeon 6975P-C).", "r²SCAN+rVV10 force constants by finite differences in the DFT code, 2 runs (1 to 5 atoms): 99 to 113 s each on 8 vCPUs (AMD EPYC).", "search for open lines to the bond with the learned potential PET-MAD and D3(BJ) (109 atoms): 1,053 s on 16 vCPUs (AMD EPYC).", "r²SCAN+rVV10 search for a direct attack in the DFT code, with the learned potential PET-MAD choosing the steps, 5 runs (109 atoms): 1,232 to 2,621 s each on 16 vCPUs (AMD EPYC, Intel Xeon).", "single points of a molecule or a capped cluster in HSE06-D3(BJ), ωB97M-V, r²SCAN+rVV10, in a triple-zeta basis, in the DFT code, 7 runs (1 to 10 atoms): 4 to 59 s each on 8 vCPUs (AMD EPYC).", "CCSD(T) of a molecule or a capped cluster in a triple-zeta basis, with MP2 in a quadruple-zeta one, in the DFT code, 4 runs (9 to 10 atoms): 22 to 1,813 s each on 16 vCPUs (AMD EPYC, Intel Xeon, Intel Xeon 6975P-C).", "CCSD(T) of a molecule or a capped cluster in a triple-zeta basis, with MP2 in a quadruple-zeta one, in the DFT code, 3 runs (1 to 5 atoms): 3 to 25 s each on 8 vCPUs (AMD EPYC)."]}